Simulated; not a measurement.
{"formula": "Y2MgAu4Al3", "space_group": "P-4m2", "property": "electric field gradients and quadrupole couplings", "method": {"name": "r²SCAN", "program": "dft", "known_error": "These runs use's own PAW data, which differ from the ground state's."}, "notes": ["The gradients are for atoms at rest. Vzz is the tensor's principal value of largest size. A coupling is the size of eQVzz/h, for the isotope's tabulated quadrupole moment Q (Stone, IAEA, INDC(NDS)-0833, 2021). A site's number counts its element's sites in the structure's order.", "Spin–orbit coupling is left out, which can move the gradients at and beside Au. In our tests it moved some heavy elements' by next to nothing, and Bi's in Bi₂Se₃ by over half.", "At Y, Mg, Al1 and Al2, a coarser mesh of k-points may change the gradient by up to a quarter, or by 0.04 × 10²¹ V/m² where it is small."], "structure": {"cell": {"a": 4.355, "c": 10.536}, "sites": [["Y", "2g", 0, 0.5, 0.2568], ["Mg", "1a", 0, 0, 0], ["Au", "1c", 0.5, 0.5, 0.5], ["Au", "1d", 0, 0, 0.5], ["Au", "2g", 0, 0.5, 0.8607], ["Al", "1b", 0.5, 0.5, 0], ["Al", "2g", 0, 0.5, 0.6289]], "relaxed_in": "r²SCAN", "starting_structure": "a calculated one from the Alexandria database"}, "values": {"sites": {"Y": {"Vzz_1e21_V_per_m2": 3.13, "asymmetry": 0.29}, "Mg": {"Vzz_1e21_V_per_m2": 0.11, "asymmetry": 0.0, "isotope": "25Mg", "quadrupole_coupling_size_MHz": 0.512, "highest_NQR_line_MHz": 0.154}, "Au1": {"Vzz_1e21_V_per_m2": -10.6, "asymmetry": 0.0, "Vzz_axis": "along c", "isotope": "197Au", "quadrupole_coupling_size_MHz": 140, "highest_NQR_line_MHz": 70.0}, "Au2": {"Vzz_1e21_V_per_m2": -8.33, "asymmetry": 0.0, "Vzz_axis": "along c", "isotope": "197Au", "quadrupole_coupling_size_MHz": 110, "highest_NQR_line_MHz": 55.1}, "Au3": {"Vzz_1e21_V_per_m2": -14.1, "asymmetry": 0.31, "Vzz_axis": "at right angles to c", "isotope": "197Au", "quadrupole_coupling_size_MHz": 187, "highest_NQR_line_MHz": 94.9}, "Al1": {"Vzz_1e21_V_per_m2": 0.62, "asymmetry": 0.0, "isotope": "27Al", "quadrupole_coupling_size_MHz": 2.19, "highest_NQR_line_MHz": 0.657}, "Al2": {"Vzz_1e21_V_per_m2": 0.26, "asymmetry": 0.47, "isotope": "27Al", "quadrupole_coupling_size_MHz": 0.937, "highest_NQR_line_MHz": 0.27}}}, "ground_state": {"method": "r²SCAN", "program": "dft", "energy_above_hull_meV_per_atom": 44, "magnetic_order": "none"}, "notes_on_the_results": {"notes": ["By Löwdin's projections in the DFT code, Au1's d orbitals hold 9.60 electrons, and dxy + dx²−y² − (dxz + dyz)/2 − dz² is +0.02, with z along the axis of Vzz; Au2's d orbitals hold 9.60 electrons, and dxy + dx²−y² − (dxz + dyz)/2 − dz² is +0.02, with z along the axis of Vzz; Au3's d orbitals hold 9.62 electrons, and dxy + dx²−y² − (dxz + dyz)/2 − dz² is +0.02, with z along the axis of Vzz. These counts move charge from anions to cations, so they compare only between sites with like neighbours, and to about 0.03 electron. A positive imbalance makes Vzz more positive, but uneven p orbitals, which aren't counted, often outweigh it.", "The gradient at Au1, Au2 and Au3 is less sure than the known error says. Those of linear gold(I) were 11 to 38% too small, and those of square-planar gold(III) up to 1.9 mm/s off, most of all where the measured one is near zero."]}, "run_times": {"this_property": ["r²SCAN single point with electric field gradients (10 atoms, 1,960 k-points): 2.8 min on 4 vCPUs (Intel Xeon).", "r²SCAN single point with electric field gradients on a coarser k-mesh as a check (10 atoms, 968 k-points): 90 s on 4 vCPUs (Intel Xeon).", "r²SCAN single point (10 atoms, 432 k-points): 29 s on 4 vCPUs (AMD EPYC).", "Together these used 19 vCPU-minutes."]}}